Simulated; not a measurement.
{"formula": "CsPbCoCl5", "space_group": "C2/c", "property": "effective masses", "method": {"name": "r²SCAN+U+rVV10 without spin–orbit coupling or phonons, as the bare bands' conductivity masses, averaged over each edge's carriers at 300 K", "program": "The DFT code and BoltzTraP2 26.3.1"}, "notes": ["A carrier's mass is the harmonic mean over directions.", "The distance to the next band is the least at one k-point, among the states within 0.1 eV of the edge.", "Spin–orbit coupling on its heavy atoms can change the masses markedly.", "The moments are held in their order, which a real crystal may have lost at 300 K. Another order, even of nearly the same energy, can halve or double a heavy mass.", "These masses can depend strongly on the U, and with the same U two codes differed by a quarter in one of our tests. Real carriers in such a crystal may hop as small polarons, which are left out.", "Coordinates of k are in the reciprocal axes of the conventional cell.", "The remaining notes are on the crystal's structure and ground state.", "In our tests on five chlorides and bromides, the gap in r²SCAN with a U was up to 1.5 eV too narrow.", "With spin–orbit coupling a gap in r²SCAN+U+rVV10 is usually too narrow, so it needn't be nearer the real one than the gap without.", "r²SCAN+U+rVV10 can choose the wrong magnetic order, or give one to a crystal that really has none."], "caution": "Some of these results are doubtful; see the notes after them.", "structure": {"cell": {"a": 9.234, "b": 12.662, "c": 9.849, "beta": 114.88}, "sites": [["Cs", "4e", 0, 0.3578, 0.25], ["Pb", "4a", 0, 0, 0], ["Co", "4e", 0, 0.6895, 0.25], ["Cl", "4e", 0, 0.0979, 0.25], ["Cl", "8f", 0.1113, 0.2109, 0.6258], ["Cl", "8f", 0.1791, 0.414, 0.9371]], "relaxed_in": "r²SCAN+U+rVV10 (U = 2.3 eV on Co)", "starting_structure": "a calculated one from the Alexandria database"}, "values": {"electron_mass_mₑ": 11, "electron_masses_by_direction_mₑ": {"along b": 6.0, "at 9° from a": 12, "at 9° from the normal to the ab plane": 44}, "electron_density_of_states_mass_mₑ": 7.9, "effective_density_of_conduction_states_at_300_K_per_cm3": 5.5e+20, "conduction_bottom_at": "zone-boundary point k = (0, 1, 0)", "distance_to_the_next_conduction_band_of_its_spin_eV": 0.01, "hole_mass_mₑ": 1.9, "hole_masses_by_direction_mₑ": {"along c": 0.76, "along b": 5.2, "normal to the bc plane": 13}, "hole_density_of_states_mass_mₑ": 2.9, "effective_density_of_valence_states_at_300_K_per_cm3": 1.2e+20, "valence_top_at": "zone-boundary point k = (0, 1, 0)", "distance_to_the_next_valence_band_of_its_spin_eV": 0.2}, "ground_state": {"method": "r²SCAN+U+rVV10", "program": "dft", "energy_above_hull_meV_per_atom": 84, "magnetic_order": "antiferromagnetic"}, "notes_on_the_results": {"on_the_method": {"known_error": "We have no test on magnets or on bands as narrow as its electrons', whose masses depend strongly on the functional and the U, and whose real carriers often hop as small polarons."}}, "run_times": {"this_property": ["r²SCAN+U+rVV10 single point with band energies, 5 runs (16 atoms, 84 k-points, spin-polarised): from 47 s (bands at 39 k-points) to 4.1 min (bands at 250 k-points) on 16 vCPUs (Intel Xeon), summing to 14 min.", "BoltzTraP2, band interpolation and Boltzmann transport (16 atoms, 10 bands, 499 irreducible k-points): 5 s on 4 vCPUs (AMD EPYC).", "Together these used 3.8 vCPU-hours."]}}